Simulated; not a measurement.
{"formula": "C18H16CoN6O2S2", "space_group": "P-1", "property": "electric field gradients and quadrupole couplings", "method": {"name": "r²SCAN+rVV10", "program": "dft", "known_error": "In our tests on 74 crystals, none a known magnet or with a U, 83 quadrupole couplings lay typically 10% from the measured ones, but small ones can be far off, and in four salts with nearly degenerate d orbitals Fe's Mössbauer splittings were mostly 1.6 to 3 times too large."}, "notes": ["The gradients are for atoms at rest. Vzz is the tensor's principal value of largest size. A coupling is the size of eQVzz/h, for the isotope's tabulated quadrupole moment Q (Stone, IAEA, INDC(NDS)-0833, 2021). A site's number counts its element's sites in the structure's order.", "The gradients are those of the magnetic state, whose order, uneven filling of the orbitals or slight distortion can give a site a gradient or an asymmetry that the structure's symmetry forbids. Where it makes a site's atoms differ, the largest is given. An NQR line leaves out the hyperfine field of that order, which would split it.", "Our tests had no ²H, and no ¹⁴N in a molecule. Where water or a CH₃, NH₃ or NH₄ group turns, a measured coupling is an average, and can be far smaller.", "The remaining notes are on the crystal's structure and ground state.", "Without a U, the gap in r²SCAN+rVV10 of a compound with moments on an open d shell can be several times too narrow.", "r²SCAN+rVV10 can choose the wrong magnetic order, or give one to a crystal that really has none."], "caution": "Some of these results are doubtful; see the notes after them.", "values": {"sites": {"Co": {"Vzz_1e21_V_per_m2": 14.8, "asymmetry": 0.51, "Vzz_axis": "at 77° to its shortest bond (to N)", "isotope": "59Co", "quadrupole_coupling_size_MHz": 151, "highest_NQR_line_MHz": 31.4}, "C1": {"Vzz_1e21_V_per_m2": 3.33, "asymmetry": 0.47}, "C2": {"Vzz_1e21_V_per_m2": -3.29, "asymmetry": 0.11}, "C3": {"Vzz_1e21_V_per_m2": 3.34, "asymmetry": 0.37}, "C4": {"Vzz_1e21_V_per_m2": 2.95, "asymmetry": 0.82}, "C5": {"Vzz_1e21_V_per_m2": 3.1, "asymmetry": 0.42}, "C6": {"Vzz_1e21_V_per_m2": 2.98, "asymmetry": 0.16}, "C7": {"Vzz_1e21_V_per_m2": 2.84, "asymmetry": 0.11}, "C8": {"Vzz_1e21_V_per_m2": 3.05, "asymmetry": 0.44}, "C9": {"Vzz_1e21_V_per_m2": 3.08, "asymmetry": 0.75}, "O": {"Vzz_1e21_V_per_m2": -14.5, "asymmetry": 0.54, "isotope": "17O", "quadrupole_coupling_size_MHz": 8.98, "highest_NQR_line_MHz": 2.56}, "N1": {"Vzz_1e21_V_per_m2": -2.37, "asymmetry": 0.12, "isotope": "14N", "quadrupole_coupling_size_MHz": 1.17, "highest_NQR_line_MHz": 0.917}, "N2": {"Vzz_1e21_V_per_m2": -7.07, "asymmetry": 0.06, "isotope": "14N", "quadrupole_coupling_size_MHz": 3.49, "highest_NQR_line_MHz": 2.67}, "N3": {"Vzz_1e21_V_per_m2": -7.3, "asymmetry": 0.24, "isotope": "14N", "quadrupole_coupling_size_MHz": 3.61, "highest_NQR_line_MHz": 2.92}, "H1": {"Vzz_1e21_V_per_m2": 2.57, "asymmetry": 0.05, "isotope": "2H", "quadrupole_coupling_size_MHz": 0.177, "highest_NQR_line_MHz": 0.135}, "H2": {"Vzz_1e21_V_per_m2": 2.76, "asymmetry": 0.04, "isotope": "2H", "quadrupole_coupling_size_MHz": 0.191, "highest_NQR_line_MHz": 0.145}, "H3": {"Vzz_1e21_V_per_m2": 2.84, "asymmetry": 0.07, "isotope": "2H", "quadrupole_coupling_size_MHz": 0.196, "highest_NQR_line_MHz": 0.151}, "H4": {"Vzz_1e21_V_per_m2": 2.81, "asymmetry": 0.06, "isotope": "2H", "quadrupole_coupling_size_MHz": 0.194, "highest_NQR_line_MHz": 0.149}, "H5": {"Vzz_1e21_V_per_m2": 2.62, "asymmetry": 0.07, "isotope": "2H", "quadrupole_coupling_size_MHz": 0.181, "highest_NQR_line_MHz": 0.139}, "H6": {"Vzz_1e21_V_per_m2": 2.75, "asymmetry": 0.08, "isotope": "2H", "quadrupole_coupling_size_MHz": 0.19, "highest_NQR_line_MHz": 0.146}, "H7": {"Vzz_1e21_V_per_m2": 2.75, "asymmetry": 0.07, "isotope": "2H", "quadrupole_coupling_size_MHz": 0.19, "highest_NQR_line_MHz": 0.146}, "H8": {"Vzz_1e21_V_per_m2": 2.79, "asymmetry": 0.07, "isotope": "2H", "quadrupole_coupling_size_MHz": 0.193, "highest_NQR_line_MHz": 0.148}, "S": {"Vzz_1e21_V_per_m2": 20.4, "asymmetry": 0.06, "isotope": "33S", "quadrupole_coupling_size_MHz": 34.3, "highest_NQR_line_MHz": 17.2}}}, "structure": {"cell": {"a": 7.577, "b": 7.699, "c": 9.423, "alpha": 101.43, "beta": 99.26, "gamma": 117.08}, "sites": [["Co", "1a", 0, 0, 0], ["C", "2i", 0.0225, 0.853, 0.3955], ["C", "2i", 0.1729, 0.3798, 0.2931], ["C", "2i", 0.2087, 0.0483, 0.5067], ["C", "2i", 0.2201, 0.7612, 0.0546], ["C", "2i", 0.2492, 0.15, 0.7832], ["C", "2i", 0.3774, 0.721, 0.0977], ["C", "2i", 0.4012, 0.9188, 0.7756], ["C", "2i", 0.428, 0.115, 0.8161], ["C", "2i", 0.4318, 0.1067, 0.1761], ["O", "2i", 0.1963, 0.2122, 0.8929], ["N", "2i", 0.0946, 0.2348, 0.1847], ["N", "2i", 0.1532, 0.1149, 0.6403], ["N", "2i", 0.2454, 0.9501, 0.0915], ["H", "2i", 0.0226, 0.2734, 0.5559], ["H", "2i", 0.0586, 0.8105, 0.2917], ["H", "2i", 0.0677, 0.6409, 0.9836], ["H", "2i", 0.2517, 0.7864, 0.7108], ["H", "2i", 0.2591, 0.1717, 0.4552], ["H", "2i", 0.3367, 0.022, 0.5387], ["H", "2i", 0.3489, 0.5653, 0.062], ["H", "2i", 0.4471, 0.2574, 0.2041], ["S", "2i", 0.2797, 0.5757, 0.4429]], "relaxed_in": "r²SCAN+rVV10", "starting_structure": "a measured one from the Crystallography Open Database"}, "ground_state": {"method": "r²SCAN+rVV10", "program": "dft", "energy_above_hull_meV_per_atom": 227, "magnetic_order": "ferromagnetic", "kind_of_order_is_decided_in_this_method": false}, "notes_on_the_results": {"notes": ["By Löwdin's projections, Co's d orbitals hold 7.23 electrons, and dxy + dx²−y² − (dxz + dyz)/2 − dz² is +0.33, with z along the axis of Vzz. These counts move charge from anions to cations, so they compare only between sites with like neighbours, and to about 0.03 electron. A positive imbalance makes Vzz more positive, but uneven p orbitals, which aren't counted, often outweigh it.", "Where the asymmetry is near 1, Vzz's sign and axis say little.", "The remaining notes are on the crystal's structure and ground state.", "The magnetic order is undecided, since the lowest states are too close to rank with confidence. The spins lie 7.6 Å or more apart and hardly couple, so they would be paramagnetic at all but the lowest temperatures."]}, "run_times": {"this_property": ["r²SCAN+rVV10 single point with electric field gradients (45 atoms, 120 k-points, spin-polarised): 3.2 min on 16 vCPUs (AMD EPYC).", "r²SCAN+rVV10 single point (45 atoms, 120 k-points, spin-polarised): 3.5 min on 16 vCPUs (AMD EPYC).", "Together these used 1.8 vCPU-hours."]}}